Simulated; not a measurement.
{"formula": "Zr10IrSb5", "space_group": "I422", "property": "Bader charges", "method": {"name": "r²SCAN, with Bader's analysis of the density", "program": "our DFT code", "known_error": "In our tests on over 100 crystals, our DFT code's and VASP's mean charges of an element differed by 0.01 e in the median, and by about 0.3 e at most, in perchlorates, where our DFT code's match a calculation with all the electrons."}, "notes": ["Sites are numbered by element in the order of the structure's list, and are given only where an element's atoms differ by 0.05 e or more.", "A Bader charge is not an oxidation state: in a salt it's usually smaller, and in an alloy it also counts how the atoms share the space.", "Our own script averages the atoms' charges, and gives any maximum of the density on a bond between two like atoms of a non-metal or metalloid to those atoms.", "Electrons between the atoms, as in an electride, count as an atom's unless the density has a maximum there.", "The values leave out spin–orbit coupling."], "structure": {"cell": {"a": 11.157, "c": 5.596}, "sites": [["Zr", "4c", 0, 0.5, 0], ["Zr", "16k", 0.0766, 0.2158, 0.2458], ["Ir", "2a", 0, 0, 0], ["Sb", "2b", 0, 0, 0.5], ["Sb", "8j", 0.1632, 0.6632, 0.25]], "relaxed_in": "r²SCAN", "starting_structure": "a calculated one, made by putting other elements into a structure from the Materials Project or the Crystallography Open Database and relaxing it with the learned potential PET-OMat"}, "values": {"mean_charges_e": {"Zr": 1.06, "Ir": -2.41, "Sb": -1.64}, "charges_of_unlike_sites_e": {"Zr1": 0.79, "Zr2": 1.13, "Sb1": -1.32, "Sb2": -1.73}, "mean_basin_volumes_Å3": {"Zr": 17.3, "Ir": 27.0, "Sb": 29.6}}, "ground_state": {"method": "r²SCAN", "program": "our DFT code", "energy_above_hull_meV_per_atom": 13, "magnetic_order": "none"}, "run_times": {"this_property": ["Our DFT code, r²SCAN single point with Bader charges (16 atoms, 320 k-points): 23 s on 16 vCPUs (AMD EPYC)."]}}